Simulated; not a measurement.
{"fragment": "F2", "formula": "F2", "face": "NiSi₂(111)", "about": "Part of a network of reactions for the thermal atomic layer deposition of NiSi2 on itself. The slab was cut from the crystal at rev-vdW-DF2's lattice (a = 5.437 Å), and is 10.9 Å thick, with its lowest 50% of atoms held and Si outermost. In rev-vdW-DF2 it had the lowest surface energy of 18 endings of 9 low-index faces that aren't polar, each in its smallest cell, at chemical potentials midway between those of the film's equilibria with its two neighbouring solids. In rev-vdW-DF2's tests of this slab with Cl, CO and an adatom, a finer k-mesh than the energies' moved an energy of adsorption by up to 0.02 eV (2.5%), a wider cell (where the site was the same) by 0.009 eV (1.1%), and more held layers by 0.01 eV (1.2%), where the percentages are of those energies' mean size.", "method": "Plane-wave PAW DFT. rev-vdW-DF2 made the structures and vibrations, from starts that learned potentials proposed, and r²SCAN+rVV10, optB88-vdW and RPBE are single points on those structures. optB88-vdW is close kin to rev-vdW-DF2, so their agreement shows little, and RPBE has no dispersion, so it binds large fragments too weakly. A star marks what is adsorbed. Each fragment is alone in its cell on a clean face, where a film that grows is crowded and rough. Energies are electronic, with no zero-point energy unless they say so. The slab is Ni36Si72, with its lowest 54 atoms held, in a cell of 1.15 nm² by 27.5 Å, with a dipole correction. Its k-mesh is 2×2 shifted for structures and 3×3 shifted for energies, which are extrapolated from a Gaussian smearing of 0.2 eV. Each energy had a search for lower electronic states. rev-vdW-DF2's also tested for a magnet, and the other methods have spin only where it found one. Free molecules and solids were relaxed in rev-vdW-DF2 too, in cells and meshes of their own, and each method has one cutoff for them and the slab. Atoms count as bonded within 1.22 times the sum of their covalent radii plus 0.1 Å, and hollows of different stacking aren't told apart. Wavenumbers are with the slab held still, so by the reduced mass the stretch of a bond to one of its atoms is too low, by up to about half where that atom is much the lighter.", "search": "The learned potential PET-MAD relaxed 40 starts, which were made by docking it at random sites. Another learned potential relaxed 48 more starts. DFT relaxed 4 of the proposed structures.", "known_errors": ["Against 9 binding energies of H, O and small molecules on Ru, Rh and Ir, derived from measurements, the mean absolute error was 0.33 eV (29% of the mean size) in rev-vdW-DF2, 0.49 (43%) in r²SCAN+rVV10, 0.33 (29%) in optB88-vdW and 0.29 (25%) in RPBE. In rev-vdW-DF2, all of them were too strong. RPBE's error is mostly that of NH₃ and two alkanes, which it binds too weakly or not at all. In rev-vdW-DF2, 7 differences between them of over 0.2 eV (0.61 on average) were 25% off, and 100% had the right sign. So rev-vdW-DF2 missed our pass mark (0.2 eV and 25%, with differences under 50% off and 85% right in sign). Trends between faces are barely tested. No measured case had a halogen, a precursor or a large ligand, or was on Mo or a compound.", "A random 75 early fragments were searched again, about three times as hard and from another seed. In rev-vdW-DF2 that found a state over 0.1 eV lower (3% of a mean formation energy) in 6 of them, by at most 0.8 eV. The larger ones among them had had about 50 to 65 starts on PET-MAD, where later ones have 112."], "first_starts_that_became_something_else_on_PET-MAD": {"2 F*": 40}, "outcome": "No minimum was found in which it stays whole. In rev-vdW-DF2 the lowest of its starts relaxed to 2 F*.", "run_times": ["a search for a fragment's poses with the learned potential PET-MAD (110 atoms): 335 s on 16 vCPUs (Intel Xeon).", "relaxations with a learned potential, and not DFT (110 atoms): 9 s on one shared H100.", "rev-vdW-DF2 relaxation of a slab, 5 runs (108 to 110 atoms): 33 to 700 s each on 16 vCPUs (AMD EPYC, Intel Xeon).", "rev-vdW-DF2 single point on a slab, with a search for lower electronic states, 2 runs (108 atoms): 26 to 305 s each on 16 vCPUs (AMD EPYC).", "r²SCAN+rVV10 single point on a slab, with a search for lower electronic states (108 atoms): 128 s on 16 vCPUs (AMD EPYC).", "optB88-vdW single point on a slab, with a search for lower electronic states (108 atoms): 47 s on 16 vCPUs (AMD EPYC).", "RPBE single point on a slab, with a search for lower electronic states (108 atoms): 45 s on 16 vCPUs (AMD EPYC)."]}